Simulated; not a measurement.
{"property": "capture of carriers at a defect's level", "host": "β-Ga₂O₃", "formula": "Ga2O3", "space_group": "C2/m", "defect": "Be on a site of Ga next to S on a site of O", "symbol": "Be_Ga–S_O", "level": "(+1/0)", "lies_on": "site 1 of Ga's 2 kinds (4 O at a mean 1.84 Å in the crystal) and site 1 of O's 3 kinds (3 Ga at a mean 1.91 Å in the crystal)", "series": ["Capture at the levels of Be_Ga–S_O in β-Ga₂O₃", "Capture at the (+1/0) level of Be_Ga in β-Ga₂O₃, alone and with a neighbouring defect", "Capture at the (+1/0) level of S_O in β-Ga₂O₃, alone and with a neighbouring defect"], "method": "Every value is calculated by DFT, and not measured, in our plane-wave PAW DFT code. Each is under its method's name: the screened hybrid HSE06; DD-r²SCAN, which is r²SCAN with a share of 1/ε∞ = 0.265 of unscreened exact exchange; the middle-range hybrid HISS; or plain r²SCAN, whose gap is too narrow. The cell has 170 sites, on r²SCAN's lattice, with one mean-value k-point and smooth cutoffs centred on 510 eV (HSE06 and HISS) and 540 eV (DD-r²SCAN and r²SCAN). Each charge's start came from a search of many sites, shapes and spins in r²SCAN and HSE06, on an earlier build. HSE06 relaxed those starts. To find two states that a downhill path joins, one charge's structure is then given the other charge and relaxed. Each method relaxed both states at those spins, and followed each along the line through the minima, with closed shells kept unpolarised. Lower electronic states were searched for at both minima's structures, and not at the other points. The points take a looser SCF tolerance than the default, which moved a test's energy by under 0.2 meV. Where the carrier leaves its orbital on the defect, the difference of the two curves is extended as a straight line. Levels have Kumagai and Oba's correction (Phys. Rev. B 89, 195205), and count from that method's own band edges. The ions beyond the cell are added, as a second vibration that a point charge displaces, to the relaxation energies, Huang–Rhys factors, light, barriers and cross-sections. Cross-sections follow Alkauskas, Yan and Van de Walle (Phys. Rev. B 90, 075202), on each method's anharmonic curves. All take HSE06's electron–phonon coupling with the bands within 26 meV of the edge, uncorrected for the cell's charge, and a point charge's Sommerfeld factor at HSE06's harmonic mean mass. That analysis is by our own code. There is no spin–orbit coupling, dispersion term, vibrational entropy or narrowing of the gap by vibrations.", "lab_check": {"result": "This kind missed most of the marks that were set before it was compared with measurements. Only its levels passed. The figures are HSE06's, mostly for Si, Ge and GaN, and no gate oxide or silicon nitride was checked.", "levels": "Passed in HSE06 and DD-r²SCAN, and missed in the other two. 55 of 57 were found, and missed by 0.13 eV on average (10% of the gap), and by up to 0.67. DD-r²SCAN's missed by 0.13, HISS's by 0.18 and r²SCAN's by 0.28. Differences within a host missed by 0.14 eV, which is 90% of their mean size, though those over 0.2 eV had the right sign in 93% of pairs. The only three in oxides (Ga₂O₃ and ZnO) were all about 0.4 eV too shallow (34 to 71% of their depth). HSE06's gaps of GaN and AlN are 8% too narrow, and the other hybrids' 5 to 16% too wide. Oxides' gaps may be further off.", "relaxation_energies": "Missed. 20 were too large by 0.17 eV on average (53% of the measured mean), as an offset and not a factor, and the other hybrids' were larger still. In GaN about 0.07 eV of that comes from how the measured ones are defined. Changes within a host were good to 28%, and those over 0.1 eV had the right sign in 96% of pairs. Ten phonon energies were 37% too low, largely as they leave out the ions beyond the cell.", "light": "Missed. All 16 energies were too low, by 0.45 eV on average (17%; DD-r²SCAN's missed by 12% and HISS's by 11%) and by up to 1.3 in ZnO, though changes over 0.2 eV within a host all had the right sign. Ten widths in GaN were within 11% on average, but their order was unreliable.", "cross_sections": "Missed badly. 30 of 44 got a value. The 16 that release under three times their relaxation energy were off by a median factor of 10, and by up to 10⁵. The other 14 were off by a median factor of about 6,000, and by up to 10¹⁰ or more, nearly all too low, as were all 7 at attractive centres.", "barriers": "Missed. The cross-sections' own had a value for only 11, which missed by 0.02 eV on average, or as much as their size. Of the 16 classical barriers on the curves, 8 were under 0.1 eV, and the rest were 0.12 to 2.3 eV. So a high barrier or a small cross-section here doesn't show that the real capture is slow."}, "known_error": "A random sample, of 69 levels of 25 defects, was repeated in HSE06 in a cell about twice as large, at one k-point. In gaps over 2 eV the levels moved by 0.3% of the gap on average, the relaxation energies by 1.5% of their mean and the barriers by 5% of theirs. In narrower gaps those were 1.3%, 7% and 27%, the last mostly in a few cases. Cross-sections typically moved under twofold, but at worst by over 10⁵ (in Ge). By the later, fuller set of those repeats, about one in nine distances between the minima, and one in seven Huang–Rhys factors, moved by 10% or more. Searching 26 crossings in all coordinates changed their barriers by about 20% of their mean, and lowered 5 by over 0.1 eV. In a small cell, VASP's HSE06 repeated 172 sums of the two relaxation energies to 0.3% of their mean in the wider gaps, and to 0.5% in the narrower. In one more it ended in another electronic state, and was 55% higher. A barrier that rests on an extended curve is rough. Searching 61 defects again, with three times the random moves, found a lower state at 7 of their 183 stable charges (4%).", "definitions": "Q is the mass-weighted distance along the straight line from the higher charge's minimum (x = 0) to the lower's (x = 1). A charge's relaxation energy is its energy at the other's structure above its own minimum. Its phonon energy is from the cell's curvature along Q about that minimum, and its Huang–Rhys factor counts the phonons in its relaxation. A barrier on the curves is the least classical energy at which the two states meet, with the carrier at its band's edge. Tunnelling or a crossing off the line can make a real activation energy far lower, and a repulsive centre's field adds to it. Marcus's is (released − λ)²/4λ, for the mean relaxation energy λ, where the two are within twofold. A capture is inverted if it releases more than the final charge's relaxation energy. Light's energies are vertical ones, between the level and that band's edge. They're given where they lie in the gap and both charges keep the carrier on the defect, and don't show that it glows. A width is at half height, for a Gaussian. It takes one vibration along the line for all those in the cell, and so is narrower than they would give wherever soft and stiff ones both take part. A cross-section is for direct capture by many phonons alone, into one final structure, and is the coefficient over √(3kT/m), with the density-of-states mass. It leaves out capture through excited or hydrogen-like states, other vibrations, Auger capture and light, so a real one can be far larger. The carrier is taken to be in its band, though many oxides trap holes by themselves. A host's atom between the sites, with an empty site beside it, has sometimes just swung aside by about 1 Å, with its bonds whole. A small v is a vacancy.", "notes_with_values_in_HSE06_unless_they_name_another_method": ["In this host HSE06 traps a hole with no defect, about 0.24 eV from its band's edge. So a defect binds one only by as much as its level is deeper than that.", "Some of these results are doubtful; see the notes after them."], "band_gap_eV": {"HSE06": 4.21, "DD-r²SCAN": 5.54, "HISS": 5.39, "r²SCAN": 3.02}, "level_above_valence_band_eV": {"HSE06": 2.24, "DD-r²SCAN": 2.77, "HISS": 2.85, "r²SCAN": 1.12}, "distance_between_the_minima_u½Å": {"HSE06": 5.77, "DD-r²SCAN": 5.97, "HISS": 6.04, "r²SCAN": 5.59}, "longest_move_of_an_atom_Å": {"HSE06": 0.87, "DD-r²SCAN": 0.9, "HISS": 0.91, "r²SCAN": 0.85}, "part_of_each_relaxation_energy_from_ions_beyond_the_cell_eV": 0.3, "states": [{"charge": 1, "net_spin_μB": 0, "structure_in_HSE06": "One Be lies 0.50 Å from a 4-fold site of Ga, with 3 O at 1.60 to 1.65 Å and 1 S at 2.14 Å. One S lies 0.63 Å from a 3-fold site of O, with 1 O at 1.69 Å, 1 Be at 2.14 Å and 2 Ga at 2.34 to 2.64 Å. Those two atoms are 2.14 Å apart. Of the host's other atoms, these have drawn apart: Ga–O from 1.94 to 3.00 Å.", "relaxation_energy_eV": {"HSE06": 2.42, "DD-r²SCAN": 2.65, "HISS": 2.97, "r²SCAN": 1.55}, "phonon_energy_meV": {"HSE06": 65, "DD-r²SCAN": 66, "HISS": 69, "r²SCAN": 60}, "Huang_Rhys_factor": {"HSE06": 36.0, "DD-r²SCAN": 39.0, "HISS": 43.0, "r²SCAN": 25.0}}, {"charge": 0, "net_spin_μB": 1, "structure_in_HSE06": "One Be lies 0.56 Å from a 4-fold site of Ga, with 3 O at 1.61 Å and 1 S at 2.17 Å. One S lies 0.32 Å from a 3-fold site of O, with 1 Be at 2.17 Å, 2 Ga at 2.32 Å and 7 O at 2.80 to 2.99 Å. Those two atoms are 2.17 Å apart.", "relaxation_is_a_rough_one_from_an_extended_curve_in": "HSE06, DD-r²SCAN, HISS and r²SCAN", "relaxation_energy_eV": {"HSE06": 2.81, "DD-r²SCAN": 3.22, "HISS": 3.32, "r²SCAN": 2.79}, "phonon_energy_meV": {"HSE06": 42, "DD-r²SCAN": 43, "HISS": 43, "r²SCAN": 41}, "Huang_Rhys_factor": {"HSE06": 64.0, "DD-r²SCAN": 72.0, "HISS": 74.0, "r²SCAN": 64.0}}], "electron_capture": {"reaction": "Be_Ga–S_O(+1) + e⁻ → Be_Ga–S_O(0)", "centre": "attractive", "energy_released_eV": {"HSE06": 1.97, "DD-r²SCAN": 2.77, "HISS": 2.54, "r²SCAN": 1.9}, "barrier_rests_on_an_extended_curve_in": "HSE06, DD-r²SCAN, HISS and r²SCAN", "barrier_on_the_curves_eV": {"DD-r²SCAN": 0.04}, "Marcus's_barrier_eV": {"HSE06": 0.04, "DD-r²SCAN": 0.0, "HISS": 0.03, "r²SCAN": 0.01}, "absorbed_light_that_frees_the_carrier_eV": {"DD-r²SCAN": 5.42}, "no_cross_section": "No usable electron–phonon coupling was obtained."}, "hole_capture": {"reaction": "Be_Ga–S_O(0) + h⁺ → Be_Ga–S_O(+1)", "centre": "neutral", "energy_released_eV": {"HSE06": 2.24, "DD-r²SCAN": 2.77, "HISS": 2.85, "r²SCAN": 1.12}, "barrier_on_the_curves_eV": {"HSE06": 0.02, "DD-r²SCAN": 0.01, "HISS": 0.01}, "Marcus's_barrier_eV": {"HSE06": 0.01, "DD-r²SCAN": 0.0, "HISS": 0.01, "r²SCAN": 0.13}, "emitted_light_eV": {"DD-r²SCAN": 0.12}, "no_cross_section": "No usable electron–phonon coupling was obtained."}, "agreement_between_methods": {"the_level_lies": {"in the gap's upper half": "HSE06 and HISS", "in the gap's lower half": "DD-r²SCAN and r²SCAN"}, "the_lower_barrier_on_the_curves_is": {"the hole's": "HSE06 and HISS", "neither, within 0.05 eV or both too high": "DD-r²SCAN and r²SCAN"}, "the_electron's_capture_is": {"not inverted": "HSE06, DD-r²SCAN, HISS and r²SCAN"}, "the_hole's_capture_is": {"not inverted": "HSE06, HISS and r²SCAN", "inverted": "DD-r²SCAN"}, "range_of_λ_among_the_hybrids_as_percent_of_its_mean": 18}, "atoms_in_HSE06": {"orbital_that_takes_the_carrier": "By Löwdin's projections at x = 0.5 and one k-point, which can make like atoms differ, it has 52% on S1 (mostly p) and 24% on O4 (mostly p), and 2% on the half of the atoms that is furthest from the defect.", "bonds_and_near_distances_that_change_most_Å_from_+1_to_0": ["O4–S1 1.689 → 2.892", "Ga4–O4 3.001 → 1.951", "Ga2–S1 2.635 → 2.322", "Ga3–O4 2.136 → 1.944", "Ga4–O7 1.907 → 2.072", "O6–Ga5 2.178 → 2.074"], "columns": "atom | place at x = 0, in Å from the defect's middle | move to x = 1, in Å | moments at x = 0 and 1, in μB | Bader charges likewise", "nearest_atoms": ["Be1 | 0.52 0.09 0.93 | -0.01 0.04 0.07 | 0.00 0.01 | 1.74 1.74", "S1 | -0.52 -0.09 -0.93 | 0.29 0.23 -0.11 | 0.00 0.67 | -0.10 -0.63", "O1 | 1.32 1.47 0.79 | 0.01 0.03 0.04 | 0.00 0.05 | -1.45 -1.43", "O2 | 1.36 -1.28 0.88 | -0.03 0.04 -0.04 | 0.00 0.04 | -1.45 -1.43", "O3 | -0.87 0.14 1.83 | 0.00 -0.01 0.01 | 0.00 0.00 | -1.45 -1.47", "O4 | -1.99 -0.83 -0.53 | -0.52 -0.56 0.43 | 0.00 0.04 | -1.24 -1.33", "Ga1 | 0.31 -1.53 -2.58 | 0.00 0.03 -0.01 | 0.00 0.01 | 1.96 1.96", "Ga2 | 0.25 1.76 -2.64 | 0.06 0.01 0.04 | 0.00 0.01 | 1.99 1.96", "O5 | -2.53 1.75 -0.08 | 0.03 -0.10 -0.03 | 0.00 0.04 | -1.33 -1.33", "Ga3 | -2.77 0.26 1.13 | -0.02 -0.13 -0.05 | 0.00 0.00 | 2.04 2.05", "O6 | -0.97 -2.87 1.71 | 0.03 -0.02 0.04 | 0.00 0.00 | -1.34 -1.35", "Ga4 | -2.87 -3.06 1.27 | 0.04 0.15 -0.20 | 0.00 0.00 | 2.01 2.05", "Ga5 | -1.09 -4.45 3.20 | -0.02 0.04 -0.05 | 0.00 0.00 | 2.05 2.05", "O7 | -3.00 -4.47 2.55 | 0.00 0.05 -0.08 | 0.00 0.00 | -1.35 -1.35"]}, "curves_in_HSE06": {"columns": "x | Q in u½Å | the cell's energy in eV above its own minimum, of Be_Ga–S_O(+1) | of Be_Ga–S_O(0). Brackets mark a point that the curve leaves out, as one charge's electrons are changing their state there or before it, and a dash one that wasn't obtained.", "points": ["-0.31 | -1.78 | 2.667 | (4.984)", "-0.24 | -1.41 | 1.454 | (3.771)", "-0.18 | -1.01 | 0.636 | (2.949)", "-0.12 | -0.68 | 0.255 | (2.560)", "0.00 | 0.00 | 0.000 | (2.223)", "0.12 | 0.72 | 0.177 | 1.874", "0.25 | 1.44 | 0.564 | 1.369", "0.38 | 2.17 | 1.016 | 0.962", "0.50 | 2.89 | 1.438 | 0.666", "0.62 | 3.61 | 1.766 | 0.440", "0.75 | 4.33 | 1.963 | 0.245", "0.88 | 5.05 | 2.051 | 0.078", "1.00 | 5.77 | 2.125 | 0.000", "1.18 | 6.81 | 2.509 | 0.278", "1.25 | 7.23 | 2.889 | 0.635", "1.35 | 7.79 | 3.730 | 1.456", "1.44 | 8.29 | 4.956 | 2.671"]}, "host_crystal": {"primitive_cell_Å": ["0.0000 3.0398 0.0000", "-1.3888 0.0000 5.6410", "6.1283 -1.5199 0.0022"], "supercell_matrix": [[-2, -2, -1], [-4, 1, 0], [1, -1, -2]], "nearest_image_Å": 12.6, "means_over_directions_in_r²SCAN": {"optical_permittivity": 3.78, "static_permittivity": 11.0, "mean_longitudinal_optical_phonon_meV": 80}, "masses_of_one_band_and_valley_in_HSE06": {"electron": {"density_of_states": 0.27, "harmonic_mean": 0.27}, "hole": {"density_of_states": 3.7, "harmonic_mean": 3.6}}}, "notes_on_the_results": {"notes_with_values_in_HSE06_unless_they_name_another_method": ["At the other charge's structure Be_Ga–S_O(+1) has a lower electronic state than the one whose values are given: by 0.25 eV in HSE06 (net spin 2 μB), 0.41 eV in DD-r²SCAN (net spin 2 μB), 0.42 eV in HISS (net spin 2 μB) and 0.10 eV in r²SCAN (net spin 2 μB).", "Be_Ga–S_O(0) is never the lowest charge (a negative U), by at least 0.14 eV: +1 and -1 are equal at 2.10 eV from the valence band's edge.", "In HSE06, DD-r²SCAN, HISS and r²SCAN an atom moves by over 0.6 Å, so one straight vibration describes the change only roughly."]}, "run_times": ["HSE06 relaxation and search for lower electronic states in our DFT code, 3 runs (170 atoms): 23 to 38 s each on one H100.", "HSE06 in our DFT code: both charges' relaxations, the points of both curves, and the searches for lower electronic states (170 atoms): 491 s on one H100.", "HSE06 relaxation of the perfect supercell, and band edges in the primitive cell, in our DFT code (170 atoms): 19 s on one H200.", "DD-r²SCAN in our DFT code: both charges' relaxations, the points of both curves, and the searches for lower electronic states (170 atoms): 581 s on one H100.", "DD-r²SCAN relaxation of the perfect supercell, and band edges in the primitive cell, in our DFT code (170 atoms): 17 s on one H200.", "HISS in our DFT code: both charges' relaxations, the points of both curves, and the searches for lower electronic states (170 atoms): 487 s on one H100.", "HISS relaxation of the perfect supercell, and band edges in the primitive cell, in our DFT code (170 atoms): 51 s on one H200.", "r²SCAN in our DFT code: both charges' relaxations, the points of both curves, and the searches for lower electronic states (170 atoms): 1,325 s on 32 vCPUs (Intel Xeon 6975P-C).", "r²SCAN relaxation of the perfect supercell, and band edges in the primitive cell, in our DFT code (170 atoms): 20 s on 32 vCPUs (AMD EPYC)."]}